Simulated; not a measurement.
{"formula": "Rb2TlMg2Br7", "space_group": "I4/mmm", "property": "effective masses", "method": {"name": "r²SCAN+rVV10 without spin–orbit coupling or phonons, as the bare bands' conductivity masses, averaged over each edge's carriers at 300 K", "program": "The DFT code and BoltzTraP2 26.3.1", "known_error": "We have no test on bands as narrow as its holes', whose masses depend strongly on the functional, and whose real carriers often hop as small polarons, while in our tests the electrons' masses of 12 semiconductors were 8% off HSE06's."}, "notes": ["A carrier's mass is the harmonic mean over directions.", "The distance to the next band is the least at one k-point, among the states within 0.1 eV of the edge.", "Spin–orbit coupling on its heavy atoms can change the masses markedly.", "Coordinates of k are in the reciprocal axes of the conventional cell.", "The remaining notes are on the crystal's structure and ground state.", "Without spin–orbit coupling, the gap in r²SCAN+rVV10 of a halide of Tl or Pb is typically about 10% too narrow.", "With spin–orbit coupling a gap in r²SCAN+rVV10 is usually too narrow, so it needn't be nearer the real one than the gap without."], "caution": "Some of these results are doubtful; see the notes after them.", "values": {"electron_mass_mₑ": 0.47, "electron_masses_by_direction_mₑ": {"in the ab plane": 0.35, "along c": 1.5}, "electron_density_of_states_mass_mₑ": 0.59, "effective_density_of_conduction_states_at_300_K_per_cm3": 1.1e+19, "conduction_bottom_at": "Γ", "distance_to_the_next_conduction_band_eV": 0.17, "hole_mass_mₑ": 3.9, "hole_masses_by_direction_mₑ": {"in the ab plane": 2.9, "along c": 16}, "hole_density_of_states_mass_mₑ": 11, "effective_density_of_valence_states_at_300_K_per_cm3": 9.1e+20, "valence_top_at": "zone-boundary point k = (0.5, 0, 0.5)", "distance_to_the_next_valence_band_eV": 0.0}, "structure": {"cell": {"a": 5.26, "c": 27.212}, "sites": [["Rb", "4e", 0, 0, 0.1806], ["Tl", "2a", 0, 0, 0], ["Mg", "4e", 0, 0, 0.4012], ["Br", "2b", 0, 0, 0.5], ["Br", "4e", 0, 0, 0.305], ["Br", "8g", 0, 0.5, 0.0935]], "relaxed_in": "r²SCAN+rVV10", "starting_structure": "a calculated one from the Alexandria database"}, "ground_state": {"method": "r²SCAN+rVV10", "program": "dft", "energy_above_hull_meV_per_atom": 27, "magnetic_order": "none"}, "notes_on_the_results": {"notes": ["With spin–orbit coupling the conduction bottom is at the zone-boundary point k = (0.5, 0, 0.5), so the electrons' masses may differ from these."]}, "run_times": {"this_property": ["r²SCAN+rVV10 single point with band energies, 2 runs (12 atoms, 25 k-points): 9 s (bands at 1 k-point) and 11 s (bands at 21 k-points) on 4 vCPUs (Intel Xeon).", "r²SCAN+rVV10 single point with band energies, 5 runs (12 atoms, 25 k-points): from 11 s (bands at 120 k-points) to 30 s (bands at 320 k-points) on 16 vCPUs (Intel Xeon), summing to 83 s.", "BoltzTraP2, band interpolation and Boltzmann transport (12 atoms, 7 bands, 425 irreducible k-points): 6 s on 4 vCPUs (AMD EPYC).", "Together these used 24 vCPU-minutes."]}}